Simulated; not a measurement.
{"series": "Loss of SMe from Se(SMe)Z as a radical, in the gas", "what_changes": "the ligand Z, which stays", "about": "These values are gathered from the members' own records, and the series may have further members that aren't given here. A pair of members is compared in the methods that have both. The methods disagree on it if two put it in opposite orders, each by more than any stated margin, and it's otherwise too close to tell if one is within that margin. Signs are counted likewise. A percentage is null where the mean size is within the margin. Agreement between methods doesn't show that they're right.", "quantities": [{"quantity": "the reaction's enthalpy at 298 K, in kJ/mol", "methods_and_checks": ["Single points, in Gaussian bases, on PBE0-D3(BJ) structures, with shared vibrational and spin–orbit terms. CCSD(T) is in a triple-zeta basis, with MP2's correction to quadruple zeta. A member may never have been made. The check that follows covers only the members that are marked as within it. On 36 measured main-group bond enthalpies (nearly all to H, halogens or alkyls, and none of them to Ga or In), ωB97M-V is off by a mean of 10 kJ/mol (3.1%), and passes the marks that were set beforehand."], "members": [{"member": "SeH(SMe) (Z = H)", "ωB97M-V": 225.9, "PBE0-D3(BJ)": 233.0, "r²SCAN-D4": 227.3, "ωB97M(2)": 232.7, "CCSD(T)": 226.5}, {"member": "SeMe(SMe) (Z = Me)", "ωB97M-V": 227.8, "PBE0-D3(BJ)": 233.8, "r²SCAN-D4": 228.7, "ωB97M(2)": 235.9, "CCSD(T)": 230.3}, {"member": "SeCl(SMe) (Z = Cl)", "ωB97M-V": 232.8, "PBE0-D3(BJ)": 241.8, "r²SCAN-D4": 240.6, "ωB97M(2)": 240.3, "CCSD(T)": 234.4}, {"member": "Se(SMe)2 (Z = SMe, methanethiolato)", "ωB97M-V": 204.4, "PBE0-D3(BJ)": 206.1, "r²SCAN-D4": 197.9, "ωB97M(2)": 209.5, "CCSD(T)": 204.5}], "agreement": {"margin": 4.0, "all methods": {"on_each_member's_sign": {"agree": 4, "disagree": 0}, "on_each_pair's_order": {"agree": 5, "disagree": 0, "too_close_to_tell": 1}}, "PBE0-D3(BJ) against ωB97M-V": {"on_each_member's_sign": {"agree": 4, "disagree": 0}, "on_each_pair's_order": {"agree": 5, "disagree": 0, "too_close_to_tell": 1}, "mean_difference": 5.95, "mean_absolute_difference_as_percent_of_the_mean_size": 2.7, "mean_absolute_difference_in_changes_between_members_as_percent_of_their_mean_size": 26.4}, "r²SCAN-D4 against ωB97M-V": {"on_each_member's_sign": {"agree": 4, "disagree": 0}, "on_each_pair's_order": {"agree": 5, "disagree": 0, "too_close_to_tell": 1}, "mean_difference": 0.9, "mean_absolute_difference_as_percent_of_the_mean_size": 1.9, "mean_absolute_difference_in_changes_between_members_as_percent_of_their_mean_size": 49.8}, "ωB97M(2) against ωB97M-V": {"on_each_member's_sign": {"agree": 4, "disagree": 0}, "on_each_pair's_order": {"agree": 5, "disagree": 0, "too_close_to_tell": 1}, "mean_difference": 6.87, "mean_absolute_difference_as_percent_of_the_mean_size": 3.1, "mean_absolute_difference_in_changes_between_members_as_percent_of_their_mean_size": 11.1}, "CCSD(T) against ωB97M-V": {"on_each_member's_sign": {"agree": 4, "disagree": 0}, "on_each_pair's_order": {"agree": 5, "disagree": 0, "too_close_to_tell": 1}, "mean_difference": 1.2, "mean_absolute_difference_as_percent_of_the_mean_size": 0.5, "mean_absolute_difference_in_changes_between_members_as_percent_of_their_mean_size": 9.4}}}, {"quantity": "the length of the bond that breaks, in Å", "methods_and_checks": ["Relaxed in PBE0-D3(BJ), in the DFT code. On 33 measured gas-phase bond lengths, PBE0-D3(BJ) is off by a mean of 0.009 Å (0.5%), and passes the marks that were set beforehand."], "members": [{"member": "SeH(SMe) (Z = H)", "PBE0-D3(BJ)": 2.18}, {"member": "SeMe(SMe) (Z = Me)", "PBE0-D3(BJ)": 2.173}, {"member": "SeCl(SMe) (Z = Cl)", "PBE0-D3(BJ)": 2.13}, {"member": "Se(SMe)2 (Z = SMe, methanethiolato)", "PBE0-D3(BJ)": 2.182}]}]}